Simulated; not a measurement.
{"series": "Capture at the levels of P_Se in zinc-blende ZnSe", "what_changes": "the charge", "about": "These values are gathered from the members' own records, and the series may have further members that aren't given here. A pair of members is compared in the methods that have both. The methods disagree on it if two put it in opposite orders, each by more than any stated margin, and it's otherwise too close to tell if one is within that margin. Signs are counted likewise. A percentage is null where the mean size is within the margin. Agreement between methods doesn't show that they're right.", "quantities": [{"quantity": "the level above the valence band, in eV", "methods_and_checks": ["DFT, in supercells of 120 to 224 sites, with the screened hybrid HSE06, r²SCAN with 1/ε∞ of exact exchange (DD-r²SCAN), the middle-range hybrid HISS and plain r²SCAN. Each has its own band edges and its own curves, along the line between the two charges' minima. A small v is a vacancy. HSE06's levels passed their lab check, missing 55 measured ones, mostly in Si, Ge and GaN, by 0.13 eV on average (10% of the gap), while HISS's and r²SCAN's failed it. HSE06's differences within a host missed by 0.14 eV, nearly their own mean size, its only three in oxides were about 0.4 eV too shallow, and no gate oxide or silicon nitride was checked."], "members": [{"member": "(+1/0)", "note": "Its own record has further notes. It's outside the gap in r²SCAN.", "HSE06": 0.21, "DD-r²SCAN": 0.24, "HISS": 0.43, "r²SCAN": -0.46}, {"member": "(0/-1)", "HSE06": 0.35, "DD-r²SCAN": 0.5, "HISS": 0.53, "r²SCAN": 0.17}], "agreement": {"margin": 0.03, "all methods": {"on_each_pair's_order": {"disagree": 0}}, "DD-r²SCAN against HSE06": {"on_each_member's_sign": {"agree": 2, "disagree": 0}, "on_each_pair's_order": {"disagree": 0}, "mean_difference": 0.09, "mean_absolute_difference_as_percent_of_the_mean_size": 32.1, "mean_absolute_difference_in_changes_between_members_as_percent_of_their_mean_size": 85.7}, "HISS against HSE06": {"on_each_member's_sign": {"agree": 2, "disagree": 0}, "on_each_pair's_order": {"disagree": 0}, "mean_difference": 0.2, "mean_absolute_difference_as_percent_of_the_mean_size": 71.4, "mean_absolute_difference_in_changes_between_members_as_percent_of_their_mean_size": 28.6}, "r²SCAN against HSE06": {"on_each_pair's_order": {"disagree": 0}, "mean_difference": -0.425, "mean_absolute_difference_as_percent_of_the_mean_size": 151.8, "mean_absolute_difference_in_changes_between_members_as_percent_of_their_mean_size": 350.0}}}, {"quantity": "the mean of the two charges' relaxation energies, in eV", "methods_and_checks": ["DFT, in supercells of 120 to 224 sites, with the screened hybrid HSE06, r²SCAN with 1/ε∞ of exact exchange (DD-r²SCAN), the middle-range hybrid HISS and plain r²SCAN. Each has its own band edges and its own curves, along the line between the two charges' minima. A small v is a vacancy. These missed their lab check: 20 in HSE06, mostly in GaN, were too large by 0.17 eV on average (53% of their mean), as an offset and not a factor, though changes within a host were good to 28%."], "members": [{"member": "(+1/0)", "note": "Its own record has further notes. HSE06's, DD-r²SCAN's, HISS's and r²SCAN's rest on an extended curve.", "HISS": 1.79}, {"member": "(0/-1)", "note": "HSE06's, DD-r²SCAN's and HISS's rest on an extended curve.", "HSE06": 0.31, "DD-r²SCAN": 0.33, "HISS": 0.51, "r²SCAN": 0.1}]}, {"quantity": "the classical barrier to capturing an electron, in eV, where the level is in the gap and the curves give one under 2.5", "methods_and_checks": ["DFT, in supercells of 120 to 224 sites, with the screened hybrid HSE06, r²SCAN with 1/ε∞ of exact exchange (DD-r²SCAN), the middle-range hybrid HISS and plain r²SCAN. Each has its own band edges and its own curves, along the line between the two charges' minima. A small v is a vacancy. These missed their lab check: half of 16 in HSE06 were 0.12 to 2.3 eV where the measured activation energy is under 0.09, so a high one doesn't show that the real capture is slow."], "members": [{"member": "(+1/0)", "note": "Its own record has further notes.", "HSE06": 0.04, "DD-r²SCAN": 0.0, "HISS": 0.02}, {"member": "(0/-1)"}]}, {"quantity": "the classical barrier to capturing a hole, in eV, where the level is in the gap and the curves give one under 2.5", "methods_and_checks": ["DFT, in supercells of 120 to 224 sites, with the screened hybrid HSE06, r²SCAN with 1/ε∞ of exact exchange (DD-r²SCAN), the middle-range hybrid HISS and plain r²SCAN. Each has its own band edges and its own curves, along the line between the two charges' minima. A small v is a vacancy. These missed their lab check: half of 16 in HSE06 were 0.12 to 2.3 eV where the measured activation energy is under 0.09, so a high one doesn't show that the real capture is slow."], "members": [{"member": "(+1/0)", "note": "Its own record has further notes. HSE06's and DD-r²SCAN's rest on an extended curve."}, {"member": "(0/-1)", "note": "HSE06's, DD-r²SCAN's, HISS's and r²SCAN's rest on an extended curve.", "HSE06": 0.01, "HISS": 0.02, "r²SCAN": 0.03}]}]}